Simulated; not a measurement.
{"formula": "Ba8Bi4O17", "space_group": "Cm", "property": "relaxed structure and formation energy", "method": {"name": "r²SCAN", "program": "dft", "known_error": "On oxides and halides in our tests, it missed measured formation enthalpies by 0.07 eV per atom and volumes by 1% on average. Its competing phases and elements may have used any of our builds. Put on one zero, their energies agreed within 0.13 meV per atom in nine of ten, but about one magnetic run in fifty ended in another state."}, "notes": ["The values with spin–orbit coupling rest on a further run, with no atom moved. All the others leave it out. In our tests on four compounds of Pb, formation energies lay 0.12 eV per atom below measured enthalpies on average without the coupling, and 0.03 below with it.", "The hull is built from a list of measured and predicted phases of these elements, in the same method. Most of those were relaxed by a learned potential and then loosely by DFT, which in a few left the potential's cell as it was.", "Without spin–orbit coupling, which lowers free atoms of Tl, Pb, Bi and Po, the cohesive energy is too high.", "A label such as Ba1 counts that element's sites, in the structure's order.", "The formation energy is relative to bcc Ba, rhombohedral Bi and O₂ molecules.", "The gap in r²SCAN is typically 20 to 30% too narrow, by our tests."], "caution": "Some of these results are doubtful; see the notes after them.", "structure": {"cell": {"a": 19.806, "b": 8.801, "c": 6.284, "beta": 107.24}, "sites": [["Ba", "2a", 0, 0, 0], ["Ba", "2a", 0.3643, 0, 0.3025], ["Ba", "4b", 0.0204, 0.2381, 0.5123], ["Ba", "4b", 0.1906, 0.2364, 0.1719], ["Ba", "4b", 0.3287, 0.2563, 0.7841], ["Bi", "2a", 0.1789, 0, 0.654], ["Bi", "2a", 0.514, 0, 0.0137], ["Bi", "2a", 0.6747, 0, 0.6546], ["Bi", "2a", 0.8414, 0, 0.3322], ["O", "2a", 0.1116, 0, 0.3262], ["O", "2a", 0.0905, 0, 0.7783], ["O", "2a", 0.2663, 0, 0.5264], ["O", "2a", 0.25, 0, 0.9778], ["O", "2a", 0.459, 0, 0.6762], ["O", "2a", 0.5703, 0, 0.3655], ["O", "2a", 0.6081, 0, 0.94], ["O", "2a", 0.7398, 0, 0.4316], ["O", "2a", 0.7791, 0, 0.984], ["O", "2a", 0.8899, 0, 0.6787], ["O", "2a", 0.9431, 0, 0.3054], ["O", "4b", 0.1758, 0.2428, 0.6555], ["O", "4b", 0.331, 0.2674, 0.3358], ["O", "4b", 0.4658, 0.1976, 0.0674]], "relaxed_in": "r²SCAN", "before_relaxation": {"source": "a calculated one from the Materials Project", "space_group": "Cm", "cell": {"a": 20.226, "b": 8.962, "c": 6.398, "beta": 107.75}, "sites": [["Ba", "2a", 0, 0, 0], ["Ba", "2a", 0.3583, 0, 0.3294], ["Ba", "4b", 0.0226, 0.2278, 0.5138], ["Ba", "4b", 0.1868, 0.2344, 0.1738], ["Ba", "4b", 0.3316, 0.2611, 0.801], ["Bi", "2a", 0.177, 0, 0.6652], ["Bi", "2a", 0.5005, 0, 0.0251], ["Bi", "2a", 0.6687, 0, 0.6693], ["Bi", "2a", 0.8307, 0, 0.3278], ["O", "2a", 0.0904, 0, 0.3716], ["O", "2a", 0.0999, 0, 0.8347], ["O", "2a", 0.2454, 0, 0.4715], ["O", "2a", 0.2583, 0, 0.9673], ["O", "2a", 0.4117, 0, 0.7453], ["O", "2a", 0.555, 0, 0.3764], ["O", "2a", 0.5821, 0, 0.8911], ["O", "2a", 0.7405, 0, 0.4727], ["O", "2a", 0.7514, 0, 0.9972], ["O", "2a", 0.9008, 0, 0.65], ["O", "2a", 0.9084, 0, 0.1829], ["O", "4b", 0.1698, 0.2437, 0.6613], ["O", "4b", 0.3209, 0.2662, 0.3408], ["O", "4b", 0.4706, 0.2173, 0.0821]]}}, "values": {"formation_energy_eV_per_atom": -2.181, "energy_above_hull_meV_per_atom": 10, "cohesive_energy_eV_per_atom": 4.72, "band_gap_eV": 1.31, "gap_is_direct": true, "least_direct_gap_eV": 1.31, "density_g_per_cm3": 7.01, "volume_Å3_per_atom": 18.04, "magnetic_order": "none", "formation_energy_with_spin_orbit_eV_per_atom": -2.119, "band_gap_with_spin_orbit_eV": 1.29, "least_direct_gap_with_spin_orbit_eV": 1.29, "dimensions_of_bonding": 3, "is_polar": true, "nearest_neighbours_Å": {"Bi–O": 2.05, "Ba–O": 2.47}, "neighbours": {"Ba1": "6 O at 2.49 to 2.81 Å", "Ba2": "7 O (5 at 2.47 to 2.71 and 2 at 3.32 Å) [distorted BaO₇ pentagonal bipyramid; 1 more O at 3.98 Å]", "Ba3": "9 O at 2.69 to 3.58 Å [1 more O at 3.71 Å]", "Ba4": "10 O at 2.68 to 3.39 Å [1 more O at 3.78 Å]", "Ba5": "10 O at 2.64 to 3.64 Å and 3 Bi (2 at 3.62 and 1 at 3.63 Å) [1 more O at 4.01 Å]", "Bi1 and Bi4": "6 O at 2.06 to 2.28 Å [BiO₆ octahedron, uneven bonds, angles 83 to 101°]", "Bi2": "5 O at 2.05 to 2.16 Å [BiO₅ trigonal bipyramid]", "Bi3": "6 O at 2.17 to 2.52 Å [BiO₆ octahedron, uneven bonds, angles 84 to 93°]", "O1": "1 Bi at 2.10 Å and 5 Ba (1 at 2.53, 2 at 2.93 and 2 at 3.21 Å)", "O2 and O4": "1 Bi at 2.10 to 2.12 Å and 5 Ba (3 at 2.56 to 2.84 and 2 at 3.18 to 3.39 Å)", "O3": "1 Bi at 2.11 Å and 5 Ba (1 at 2.71, 2 at 2.84 and 2 at 3.09 Å)", "O5": "1 Bi at 2.08 Å and 5 Ba (1 at 2.53, 2 at 2.93 and 2 at 3.64 Å)", "O6": "2 Bi at 2.16 and 2.31 Å (151° apart) and 2 Ba at 2.77 Å", "O7 and O9": "2 Bi (1 at 2.05 to 2.17 and 1 at 2.45 to 2.52 Å) (150 to 159° apart) and 4 Ba (2 at 2.81 to 2.96 and 2 at 3.33 to 3.58 Å)", "O8": "2 Bi at 2.17 and 2.28 Å (157° apart) and 4 Ba (2 at 2.84 and 2 at 3.21 Å)", "O10 and O11": "1 Bi at 2.07 to 2.10 Å and 3 Ba at 2.49 to 2.69 Å", "O12": "2 Bi at 2.14 and 2.26 Å (179° apart) and 4 Ba at 2.90 to 3.17 Å", "O13": "1 Bi at 2.06 Å and 5 Ba (3 at 2.47 to 2.83 and 2 at 3.45 to 3.58 Å)", "O14": "1 Bi at 2.06 Å and 4 Ba (3 at 2.74 to 2.82 and 1 at 3.32 Å)"}, "shortest_distances_of_other_pairs_Å": {"Ba–Ba": 3.76}, "lowest_mixture_of_other_formulas": [{"formula": "Ba4Bi2O9", "space_group": "P-1", "share_of_atoms": 0.517, "formation_energy_eV_per_atom": -2.152, "structure_is_by_analogy": true}, {"formula": "Ba2BiO4", "space_group": "P1", "share_of_atoms": 0.483, "formation_energy_eV_per_atom": -2.232, "structure_is_by_analogy": true}], "energy_above_that_mixture_meV_per_atom": 10}, "notes_on_the_results": {"notes": ["DFT reaches this structure both by itself and after a learned potential has taken the relaxation's first steps. No distortion of lower symmetry was looked for, except any that an order of spins or orbitals brings, so the crystal may be unstable against one.", "The crystal's relaxation moved far from the starting structure.", "Through its 6 to 10 O, each Ba shares faces with 2 to 8 Ba and 0 to 4 Bi, edges with 0 to 4 Ba and 0 to 3 Bi, and corners with 2 to 10 Ba and 0 to 6 Bi. Through its 5 to 6 O, each Bi shares faces with 0 to 8 Ba, edges with 0 to 7 Ba, and corners with 0 to 5 Ba and 2 to 6 Bi (Bi–O–Bi 150 to 179°).", "Another structure of this formula, one from the Materials Project in space group P1, lies 2 meV per atom above the crystal, which counts as a tie, and has nearly the same volume.", "No moments survive from a start with parallel spins.", "The band gap is direct, at the zone-boundary point k = (0, 0, 0.5). Here k is in the reciprocal axes of the conventional cell."]}, "run_times": {"relaxation_and_ground_state": ["The learned potential PET-MAD, first guess at the structure, which DFT may not use (29 atoms): 16 s on 4 vCPUs (Intel Xeon).", "r²SCAN single point, 4 runs (29 atoms): from 20 s (16 k-points) to 87 s (75 k-points) on 4 vCPUs (Intel Xeon 6975P-C), summing to 3.5 min.", "r²SCAN relaxation, 2 runs (29 atoms, 9 steps): 43 s (9 k-points) and 2.1 min (24 k-points) on 4 vCPUs (Intel Xeon).", "r²SCAN single point with band energies, 2 runs (29 atoms, 24 k-points): 34 s (bands at 5 k-points) and 2.0 min (bands at 62 k-points) on 4 vCPUs (Intel Xeon 6975P-C).", "r²SCAN+SOC single point with band energies (29 atoms, 16 k-points, bands at 9 k-points): 2.3 min on 4 vCPUs (Intel Xeon 6975P-C).", "Together these used 46 vCPU-minutes."]}}